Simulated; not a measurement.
{"formula": "Hf2Ir", "space_group": "Fd-3m", "property": "orbital make-up of the electronic states", "method": {"name": "r²SCAN, with Löwdin's projections of the states", "program": "our DFT code", "known_error": "In our tests on 61 crystals, our DFT code and VASP agreed within 0.05 eV on a centre and 1 point on a share nine times in ten, but another choice of orbitals often changes a share by 10 to 60% of itself, and typically moves a centre by 0.1 eV, or by 0.3 for an early metal's d and 0.7 for a metal's p."}, "notes": ["Our DFT code projects the states on free atoms' orbitals, made orthogonal by Löwdin's method, and our own script averages over energy, so counts and shares are approximate.", "A shell's centre is the mean energy of the middle 80% of its filled states, over all its element's atoms, and its marks are the means around their 10% and 90% points. Its count includes its share of the bonds, so a formally empty shell has one too.", "Energies are from the Fermi level, and states are counted down to −12 eV, or −17 for Hf 5d. A shell may have gaps between its marks, so its centre is a mean and needn't be a level. Weight in a distant band can pull a mark far out, and the centre too.", "Densities of states are of both spins, and are converged to about 5%, except beside narrow peaks and in dips. Those at the Fermi level are averaged over about 0.1 eV, so beside a steep edge they take in its tail.", "The rest of the states lies in shells that aren't named, such as most elements' outer s, or in no orbital, as between the atoms. Most metals' empty p shells aren't projected on, so their neighbours' counts and shares take in part of that weight.", "These states are calculated without spin–orbit coupling, which would split Hf 5d and Ir 5d."], "caution": "The crystal's structure or ground state is in some doubt; see the notes after the results.", "values": {"filled_shells": {"Hf 5d": {"electrons_per_atom": 3.0, "centre_eV": -2.53, "lower_mark_eV": -4.8, "upper_mark_eV": -0.4}, "Ir 5d": {"electrons_per_atom": 7.9, "centre_eV": -3.32, "lower_mark_eV": -4.7, "upper_mark_eV": -1.7}}, "states_at_the_fermi_level_per_eV_per_atom": 0.87, "mean_states_per_eV_per_atom_in_ranges_from_the_fermi_level": {"−1.5 to 0 eV": 0.66, "−0.3 to 0 eV": 0.77, "0 to 0.3 eV": 0.98, "0 to 1.5 eV": 0.87}, "shares_at_the_fermi_level_percent": {"Hf 5d": 65, "Ir 5d": 14, "the rest": 21}, "states_at_the_fermi_level_per_eV_per_atom_of_its_element": {"Hf 5d": 0.84, "Ir 5d": 0.38}}, "structure": {"origin_choice": 2, "cell": {"a": 12.346}, "sites": [["Hf", "16c", 0, 0, 0], ["Hf", "48f", 0.4379, 0.125, 0.125], ["Ir", "32e", 0.2225, 0.2225, 0.2225]], "relaxed_in": "r²SCAN", "starting_structure": "a calculated one from the Materials Cloud three-dimensional crystals database, as copied in the data set Massive Atomic Diversity"}, "ground_state": {"method": "r²SCAN", "program": "our DFT code", "energy_above_hull_meV_per_atom": 42, "magnetic_order": "none"}, "notes_on_the_results": {"notes": ["Within 1.5 eV of the Fermi level the density of states, per eV and atom and averaged over about 0.1 eV, is highest (1.50) at +1.30 eV. Within 1.5 eV of the Fermi level it is lowest (0.40) at −1.35 eV.", "The remaining notes are on the crystal's structure and ground state.", "The crystal lies 42 meV per atom above another structure of this formula, one from OQMD in space group Pnma."]}, "run_times": {"this_property": ["Our DFT code, r²SCAN single point with density of states (24 atoms, 5×5×5 k-mesh, 9×9×9 k-mesh for the density of states): 53 s on 16 vCPUs (AMD EPYC)."]}}